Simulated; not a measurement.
{"material": "amorphous SiO₂/largely crystalline HfO₂ with an oxide layer of 75% V and 25% Tc", "family": "dipole layers between amorphous silica and largely crystalline hafnia", "design": {"dopant": "Tc", "codopant": "V", "share": 75}, "added_cations_1e14_per_cm2": {"Tc": 1.81, "V": 5.44}, "method": "Learned potentials made this structure. NEP89 quenched the two films, and PET-MAD relaxed them, and then, with every mass set to 25 u, melted the middle of the stack at 5000 K, held it at 3200 K for 4.5 ps, cooled it to 1400 K in 9 ps and then to 100 K, and relaxed it. r²SCAN at 500 eV (PAW, Γ point, dipole correction) then relaxed it for up to 12 steps, towards 0.12 eV/Å. Atoms tagged 0 stayed where the potentials put them, and those tagged 2 moved as one body. The undoped stacks' and crystalline oxides' values were calculated beforehand in the DFT code, with the same PAW files. A threshold shift is the vacuum step of a blank, which is the same stack with a layer of HfO₂, less this stack's. In trials with Tc alone, no chain of bonds joined the silica to the hafnia in 8 of 11 cells. The shift of such a cell is that of two separate faces with the oxide between them, and not of a bonded gate stack.", "check_against_measurements": "This method missed its check: for six elements, differences between mean shifts were 0.32 V off, where 0.25 was allowed and predicting no change gives 0.44. That supports a large change's direction, and not its size. The other quantities are unchecked. No measured shift was compared for Tc. No measured shift was compared for V.", "limits": "There is no silicon channel, gate metal or fixed charge, and the layer was put at the interface by hand. The potentials have no explicit long-range electrostatics. PET-MAD's energies favour large dipoles more than r²SCAN's do, so it probably exaggerates differences between layers. The slab's free faces can set its gap. The melt's height is fixed by an assumed volume for each oxide, which the added thickness mostly repeats.", "note": "This is one small glass. Its step scatters from glass to glass by 0.6 to 1.2 V, depending on the layer, so only the mean of many is a prediction. A state's shares are as the DFT code divides it among the atoms, and another division would give other shares.", "zero_of_the_shifts": "The blank only adds HfO₂ to HfO₂, which should shift nothing, yet its vacuum step lies 0.26 ± 0.05 V from that of the stack with no layer, for an unknown cause. So the zero of these shifts is unsure by about that much, and those from the blank were mostly more negative than the measured ones. This layer's mean shift is negative from the blank and positive from the stack with no layer, so the calculation doesn't show which way it moves a threshold.", "r2SCAN": {"vacuum_step_hafnia_less_silica_eV": -1.542, "slab_gap_eV": 1.361, "highest_filled_state_shares": {"O": 0.93, "Si": 0.0, "Hf": 0.07, "Tc": 0.0, "V": 0.0}, "lowest_empty_state_shares": {"O": 0.48, "Si": 0.0, "Hf": 0.01, "Tc": 0.44, "V": 0.06}, "threshold_shift_V": 0.397, "largest_force_left_eV_per_angstrom": 0.591, "dopants": {"Tc": {"effective_coordination_number": 3.96, "oxygen_bond_angstrom": 1.71, "share_of_its_oxygens_on_Si": 0.0, "share_of_its_oxygens_on_Hf": 0.5}, "V": {"effective_coordination_number": 3.47, "oxygen_bond_angstrom": 1.69, "share_of_its_oxygens_on_Si": 0.36, "share_of_its_oxygens_on_Hf": 0.36}}, "Si_O_Si_bridges": 43, "oxygens_on_one_Si": 10, "O_O_bonds": 0}, "structure_from_the_learned_potentials": {"cell_angstrom": [10.5, 10.5, 31.0], "elements": "O O O O O O O O O Si O O Si Si O Si Si Si O O O O O O O Si O O O O O Si O O O O O O O O O O Si Si Si O Si O O O Si O O O Si Si O O Si Si Si O Si O Si Si O O Si O Si Si O Hf O O Hf Hf Hf O O Hf Hf O O O O Hf O O O O Hf Hf Hf Hf Hf O O O O Hf Hf O O O Hf O Hf O O O Hf Hf O O Hf O O Hf O Hf O O O Hf Hf O O O O O O Hf O O O O O O O O O O O O O Tc V O O Tc O O O O O O O V O O V O O O O V O O V O V O", "tags": "011011101101010001010010001001110010000111001101111111010001000001001111211122121221111211221111112221122222122211212222221212211111221222121111111111111111111111111111111111", "positions_angstrom": [[2.528, 2.356, 8.011], [2.766, 8.361, 11.013], [9.3, 10.016, 11.157], [9.384, 2.866, 5.738], [2.644, 2.821, 12.571], [9.239, 2.265, 10.41], [10.473, 6.961, 15.028], [5.701, 1.542, 8.396], [4.229, 2.449, 10.663], [1.635, 7.546, 10.195], [9.777, 0.232, 6.008], [1.497, 6.061, 10.872], [1.121, 2.605, 8.785], [9.746, 0.159, 12.584], [4.651, 5.591, 5.468], [5.046, 5.304, 8.623], [5.757, 1.38, 6.783], [9.267, 8.972, 9.922], [10.267, 6.33, 7.824], [6.668, 1.859, 10.709], [6.161, 8.542, 8.126], [0.676, 4.146, 8.628], [4.047, 9.776, 12.834], [8.3, 8.687, 6.456], [2.06, 7.514, 8.609], [2.782, 2.344, 6.392], [1.637, 0.373, 16.986], [6.246, 7.569, 5.683], [6.214, 5.723, 7.591], [0.116, 8.11, 10.213], [0.592, 1.107, 12.532], [8.363, 5.425, 11.454], [2.756, 3.814, 5.704], [6.211, 10.37, 6.309], [4.617, 7.146, 12.538], [10.495, 1.789, 7.944], [9.468, 9.701, 8.462], [2.093, 6.323, 6.299], [4.251, 1.66, 6.17], [5.401, 8.881, 10.718], [1.434, 2.058, 10.255], [7.852, 8.106, 9.959], [6.706, 8.83, 6.629], [8.045, 3.649, 6.325], [4.205, 8.54, 11.793], [4.848, 4.507, 12.403], [3.29, 5.213, 6.287], [5.589, 3.352, 17.68], [1.579, 7.279, 17.455], [5.221, 6.606, 9.625], [4.22, 2.999, 12.203], [5.673, 4.017, 9.365], [10.37, 9.036, 16.473], [9.635, 6.088, 12.215], [1.117, 7.121, 7.338], [5.642, 5.907, 12.739], [1.428, 1.684, 5.744], [7.371, 4.934, 5.496], [9.78, 4.975, 8.59], [1.257, 2.417, 11.815], [6.162, 5.963, 5.985], [6.855, 2.518, 6.348], [9.676, 9.382, 6.892], [8.59, 4.231, 7.764], [10.389, 1.69, 6.312], [6.207, 7.974, 9.636], [3.717, 4.89, 7.817], [0.492, 8.458, 6.646], [6.565, 6.9, 15.552], [8.963, 5.318, 9.947], [5.54, 2.448, 9.715], [0.615, 5.395, 12.06], [3.541, 9.141, 25.532], [2.154, 2.22, 16.365], [0.392, 0.104, 21.741], [5.463, 0.958, 19.77], [1.792, 2.74, 25.101], [1.792, 7.989, 25.099], [8.655, 6.634, 21.32], [7.044, 6.7, 25.468], [6.695, 6.161, 17.029], [3.541, 5.325, 24.001], [5.292, 7.988, 25.1], [6.633, 9.139, 18.222], [6.933, 5.682, 21.934], [5.105, 1.995, 13.121], [7.435, 2.973, 21.961], [0.045, 0.075, 24.001], [5.011, 8.685, 20.33], [9.509, 4.44, 14.443], [0.04, 3.891, 25.525], [5.29, 9.455, 23.712], [1.731, 6.456, 21.439], [5.785, 2.091, 21.579], [6.651, 4.68, 18.556], [4.338, 2.583, 19.08], [5.276, 7.881, 17.893], [5.461, 6.279, 19.311], [0.043, 6.701, 25.468], [3.543, 1.451, 25.474], [1.792, 4.204, 23.71], [3.248, 9.707, 20.028], [5.35, 6.82, 21.286], [8.794, 9.459, 23.708], [1.794, 1.478, 23.52], [8.795, 6.73, 23.514], [8.792, 2.738, 25.094], [0.043, 9.142, 25.526], [6.825, 9.807, 20.119], [7.039, 3.889, 25.521], [5.288, 1.476, 23.514], [7.043, 1.449, 25.465], [9.158, 3.564, 21.304], [2.088, 1.745, 21.395], [5.292, 6.727, 23.516], [8.513, 5.018, 19.981], [5.29, 2.739, 25.095], [8.791, 4.208, 23.706], [8.797, 1.479, 23.512], [0.041, 5.324, 23.999], [1.794, 6.726, 23.516], [7.042, 0.073, 23.999], [6.829, 0.301, 21.882], [3.542, 3.892, 25.527], [10.337, 5.346, 21.912], [7.041, 5.324, 23.999], [3.542, 0.074, 24.005], [0.448, 2.8, 21.152], [2.549, 8.021, 20.816], [9.845, 9.504, 13.738], [3.592, 5.744, 21.808], [3.364, 0.101, 21.876], [1.795, 9.453, 23.708], [8.793, 7.991, 25.096], [8.896, 9.899, 19.914], [3.542, 6.699, 25.471], [0.042, 1.45, 25.471], [5.289, 4.206, 23.705], [9.552, 7.186, 18.679], [7.042, 9.14, 25.525], [3.756, 2.801, 21.222], [8.451, 0.937, 17.14], [1.348, 5.552, 13.492], [5.304, 7.85, 15.91], [2.48, 8.954, 15.47], [0.227, 2.458, 17.574], [8.725, 2.209, 19.632], [0.396, 6.283, 18.19], [4.556, 0.559, 14.023], [5.807, 0.046, 14.819], [0.399, 3.803, 11.835], [9.056, 2.282, 17.918], [1.343, 3.66, 15.304], [10.47, 5.155, 16.97], [5.766, 3.677, 20.114], [8.263, 3.724, 17.384], [7.99, 3.955, 12.058], [2.97, 3.186, 17.77], [1.087, 9.518, 19.33], [8.129, 2.301, 11.538], [7.257, 7.997, 21.032], [3.476, 8.966, 18.014], [10.414, 9.496, 20.528], [7.949, 7.794, 15.298], [2.708, 1.131, 19.549], [6.944, 6.171, 11.746], [1.203, 5.555, 19.572], [1.903, 9.223, 16.899], [6.239, 5.949, 14.268], [10.379, 7.842, 21.243], [9.616, 8.372, 15.129], [8.534, 1.217, 12.886], [0.379, 5.042, 14.903], [3.423, 1.299, 15.155]]}, "structure_after_r2SCAN": {"cell_angstrom": [10.5, 10.5, 31.0], "elements": "O O O O O O O O O Si O O Si Si O Si Si Si O O O O O O O Si O O O O O Si O O O O O O O O O O Si Si Si O Si O O O Si O O O Si Si O O Si Si Si O Si O Si Si O O Si O Si Si O Hf O O Hf Hf Hf O O Hf Hf O O O O Hf O O O O Hf Hf Hf Hf Hf O O O O Hf Hf O O O Hf O Hf O O O Hf Hf O O Hf O O Hf O Hf O O O Hf Hf O O O O O O Hf O O O O O O O O O O O O O Tc V O O Tc O O O O O O O V O O V O O O O V O O V O V O", "tags": "011011101101010001010010001001110010000111001101111111010001000001001111211122121221111211221111112221122222122211212222221212211111221222121111111111111111111111111111111111", "positions_angstrom": [[2.528, 2.356, 8.011], [2.752, 8.35, 11.02], [9.276, 10.021, 11.153], [9.384, 2.866, 5.738], [2.618, 2.783, 12.566], [9.224, 2.243, 10.473], [10.406, 6.914, 14.983], [5.701, 1.542, 8.396], [4.2, 2.437, 10.645], [1.623, 7.555, 10.181], [9.777, 0.232, 6.008], [1.463, 6.05, 10.798], [1.121, 2.605, 8.785], [9.707, 0.155, 12.58], [4.651, 5.591, 5.468], [5.046, 5.304, 8.623], [5.757, 1.38, 6.783], [9.259, 8.973, 9.916], [10.267, 6.33, 7.824], [6.642, 1.888, 10.725], [6.161, 8.542, 8.126], [0.676, 4.146, 8.628], [4.061, 9.772, 12.805], [8.3, 8.687, 6.456], [2.06, 7.514, 8.609], [2.782, 2.344, 6.392], [1.622, 0.331, 17.034], [6.246, 7.569, 5.683], [6.214, 5.723, 7.591], [0.112, 8.128, 10.22], [0.55, 1.111, 12.546], [8.362, 5.406, 11.46], [2.756, 3.814, 5.704], [6.211, 10.37, 6.309], [4.609, 7.137, 12.508], [10.495, 1.789, 7.944], [9.468, 9.701, 8.462], [2.093, 6.323, 6.299], [4.251, 1.66, 6.17], [5.398, 8.882, 10.703], [1.41, 2.027, 10.25], [7.852, 8.098, 9.958], [6.706, 8.83, 6.629], [8.045, 3.649, 6.325], [4.201, 8.528, 11.766], [4.806, 4.498, 12.366], [3.29, 5.213, 6.287], [5.328, 3.283, 17.568], [1.49, 7.137, 17.325], [5.218, 6.606, 9.622], [4.188, 2.988, 12.183], [5.664, 4.017, 9.368], [10.272, 9.008, 16.44], [9.631, 6.071, 12.23], [1.117, 7.121, 7.338], [5.621, 5.888, 12.694], [1.428, 1.684, 5.744], [7.371, 4.934, 5.496], [9.78, 4.975, 8.59], [1.226, 2.405, 11.802], [6.162, 5.963, 5.985], [6.855, 2.518, 6.348], [9.676, 9.382, 6.892], [8.59, 4.231, 7.764], [10.389, 1.69, 6.312], [6.209, 7.97, 9.628], [3.717, 4.89, 7.817], [0.492, 8.458, 6.646], [6.501, 6.867, 15.504], [8.971, 5.294, 9.96], [5.52, 2.45, 9.707], [0.614, 5.402, 12.013], [3.457, 8.888, 25.473], [2.053, 2.191, 16.221], [0.331, -0.116, 21.654], [5.483, 0.778, 19.714], [1.708, 2.487, 25.043], [1.708, 7.736, 25.041], [8.549, 6.399, 21.286], [6.96, 6.447, 25.41], [6.606, 6.082, 16.957], [3.457, 5.072, 23.942], [5.208, 7.735, 25.042], [6.528, 8.953, 18.175], [6.835, 5.404, 21.849], [5.08, 2.003, 13.118], [7.653, 2.585, 21.519], [-0.039, -0.178, 23.942], [4.911, 8.45, 20.272], [9.884, 4.211, 14.396], [-0.044, 3.638, 25.466], [5.207, 9.202, 23.653], [1.648, 6.183, 21.383], [5.835, 1.874, 21.497], [6.489, 4.531, 18.434], [4.266, 2.351, 19.033], [5.167, 7.71, 17.834], [5.322, 6.072, 19.235], [-0.041, 6.448, 25.409], [3.459, 1.198, 25.415], [1.708, 3.951, 23.651], [3.133, 9.434, 19.999], [5.269, 6.574, 21.23], [8.71, 9.206, 23.649], [1.71, 1.225, 23.461], [8.711, 6.477, 23.455], [8.708, 2.485, 25.036], [-0.041, 8.889, 25.467], [6.746, 9.569, 20.074], [6.955, 3.636, 25.462], [5.205, 1.223, 23.455], [6.959, 1.196, 25.406], [9.269, 3.374, 20.89], [2.11, 1.514, 21.373], [5.208, 6.474, 23.458], [8.446, 4.923, 19.774], [5.206, 2.486, 25.036], [8.707, 3.954, 23.648], [8.714, 1.226, 23.453], [-0.043, 5.071, 23.941], [1.71, 6.473, 23.458], [6.958, -0.18, 23.94], [6.737, 0.044, 21.839], [3.458, 3.639, 25.469], [10.242, 5.114, 21.811], [6.957, 5.071, 23.941], [3.458, -0.179, 23.947], [0.564, 2.653, 21.076], [2.407, 7.774, 20.786], [9.806, 9.479, 13.718], [3.501, 5.495, 21.737], [3.298, -0.179, 21.841], [1.711, 9.2, 23.649], [8.709, 7.738, 25.038], [8.798, 9.759, 19.854], [3.458, 6.446, 25.413], [-0.042, 1.197, 25.413], [5.206, 3.952, 23.647], [9.489, 7.13, 18.529], [6.958, 8.887, 25.466], [3.782, 2.559, 21.162], [8.074, 0.824, 17.049], [1.44, 5.63, 13.388], [5.221, 7.788, 15.85], [2.347, 8.925, 15.442], [-0.119, 2.191, 16.34], [9.316, 2.222, 19.063], [0.297, 6.178, 18.084], [4.547, 0.544, 13.99], [5.792, 0.072, 14.822], [0.414, 3.812, 11.803], [8.967, 2.183, 17.365], [1.787, 4.047, 15.463], [10.318, 5.01, 16.936], [5.759, 3.447, 20.005], [7.997, 3.574, 17.083], [8.004, 3.95, 12.106], [2.728, 2.854, 17.844], [0.985, 9.293, 19.243], [8.094, 2.296, 11.575], [7.152, 7.754, 20.986], [3.375, 8.801, 17.968], [10.311, 9.294, 20.452], [7.883, 7.783, 15.279], [2.68, 0.865, 19.551], [6.932, 6.146, 11.709], [1.067, 5.422, 19.468], [1.791, 9.173, 16.89], [6.223, 5.913, 14.215], [10.236, 7.648, 21.155], [9.551, 8.336, 15.088], [8.489, 1.194, 12.912], [0.596, 5.096, 14.852], [3.346, 1.219, 15.09]]}, "run_times": ["melt and quench of 2 cells with the learned potential PET-MAD, 64 runs (174 atoms): 2,580 to 5,944 s each on 4 vCPUs (AMD EPYC, Intel Xeon).", "r²SCAN relaxation, 127 runs (174 atoms): 127 to 1,290 s each on 16 vCPUs (AMD EPYC, Intel Xeon).", "HSE06 single point, 4 runs (174 atoms): 1,443 to 2,003 s each on 16 vCPUs (Intel Xeon)."]}